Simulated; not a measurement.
{"formula": "BaTiF6", "space_group": "R-3m", "property": "point defect", "of": {"defect": "O on F's site"}, "method": {"name": "r²SCAN supercell at one k-point, searched from several starting structures in PBEsol, relaxed in VASP, given its energies by single points in our DFT code, corrected for its size, and set against HSE06's band edges", "program": "VASP 6.6.1 for the supercells' structures, with our DFT code for their energies, our DFT code for the band edges and the permittivity, and pydefect 0.10.1 for the correction", "known_error": "Twenty-four acceptors' levels were 0.26 eV from measured ones on average, and mostly too deep; formation energies were 0.5 eV off for Schottky and Frenkel pairs, nearly all in halides, and a like calculation of neutral oxygen vacancies was 0.8 eV off. All those tests but the oxygen vacancies' had VASP's energies for the supercells, and not our DFT code's. The cells weren't relaxed again in our DFT code, which would usually change the energies only slightly. A capture's relaxation and emission peak are more sensitive to that."}, "notes": ["Charges from +3 to −1 were calculated, in a supercell of 64 atoms whose images lie 9.8 Å apart. There, at one mean-value k-point, away from Γ, VASP relaxed 18 defect structures with PBEsol, and then, with r²SCAN, the best at each charge that the defect held. A relaxation stops, often at its first step in the second functional, once it is predicted to gain under 4 meV more in the first or 8 meV in the second, and that gain is counted. One that runs out of steps may have up to 50 meV left. The size correction (after Kumagai and Oba) uses a static permittivity of 9.7 to 12.2 by axis.", "The remaining notes are on the crystal's structure and ground state.", "The gap of a halide in r²SCAN is typically 25 to 35% too narrow, by our tests."], "structure": {"cell": {"a": 7.408, "c": 7.224}, "sites": [["Ba", "3a", 0, 0, 0], ["Ti", "3b", 0, 0, 0.5], ["F", "18h", 0.1163, 0.8837, 0.6562]], "relaxed_in": "r²SCAN", "starting_structure": "a calculated one from the Materials Project"}, "values": {"host_band_gap_eV": 6.71, "stable_charges": [3, 2, 1, 0, -1], "transition_levels": [{"charges": "+3/+2", "above_valence_band_eV": 0.44, "below_conduction_band_eV": 6.27}, {"charges": "+2/+1", "above_valence_band_eV": 1.48, "below_conduction_band_eV": 5.23}, {"charges": "+1/0", "above_valence_band_eV": 1.99, "below_conduction_band_eV": 4.72}, {"charges": "0/-1", "above_valence_band_eV": 3.42, "below_conduction_band_eV": 3.29}], "formation_energy_with_fermi_level_at_valence_band_top_eV": {"+3": null, "+2": null, "+1": null, "0": 2.15, "-1": 5.57}, "formation_energy_with_fermi_level_in_mid_gap_eV": 2.15, "growth_for_these_energies": {"favours_the_defect": "most", "chemical_potentials_from_elements_at_0_K_eV": {"O": -1.1, "F": -2.75}, "in_equilibrium_with": ["O₂ gas at 1000 K and 1 bar", "solid BaTiOF₄ from the Materials Project"]}, "unpaired_electrons": {"+3": null, "+2": 1, "+1": null, "0": 1, "-1": 0}, "capture_of_a_carrier": {"charge_before": -1, "captures": "hole", "zero_phonon_line_eV": 3.42, "relaxation_energy_eV": null, "mean_phonon_energy_meV": null, "huang_rhys_factor": null, "classical_barrier_to_nonradiative_capture_eV": null, "emission_peak_if_radiative_eV": null, "emission_width_at_300_K_eV": null}}, "ground_state": {"method": "r²SCAN", "program": "our DFT code", "energy_above_hull_meV_per_atom": 0, "magnetic_order": "none"}, "notes_on_the_results": {"notes": ["Aligned by the mean electrostatic potential, HSE06's valence-band top lies 1.05 eV below r²SCAN's, and its conduction-band bottom 0.65 eV above r²SCAN's, whose gap is 5.01 eV with the supercell's settings. Unless it is said below, a deep level stays put while those edges move, so its depth changes by that edge's shift.", "The formation energies and levels are from single points in our DFT code with r²SCAN, at the same k-point, on the structures that VASP relaxed: the perfect cell's and the defect's at charges of +3, +2, +1, 0 and −1. The elements' energies are our DFT code's too, as the chemical potentials are. The structures, the spins, the orbitals that decide which states count and the relaxation that follows a capture are VASP's. So are r²SCAN's own gap and band edges above, and the energy by which the perfect crystal traps a carrier, which therefore compares only roughly with the energies here.", "At a charge of −1, it has 1 Ti at 1.71 Å, where F had 1 Ti at 1.87 Å. At a charge of 0, with one unpaired electron and 85% of the atoms' spin on one O, it has 1 Ti at 1.92 Å and 1 Ba at 2.78 Å, where F had 1 Ti at 1.87 Å and 1 Ba at 2.79 Å. At a charge of +1, it has 1 F at 1.48 Å and 1 Ti at 2.06 Å, where F had 1 Ti at 1.87 Å, and lies 0.5 Å off the site, and 2 F atoms have moved 0.7 to 0.9 Å towards the defect's site. At a charge of +2, with one unpaired electron and 72% of the atoms' spin on one O, it has 1 F at 1.39 Å, where F had 1 Ti at 1.87 Å (of which 1 Ti is now 2.25 Å away), and lies 0.7 Å off the site, and one F atom has moved 1.8 Å towards the defect's site. At a charge of +3, it has 2 F at 1.44 Å, where F had 1 Ti at 1.87 Å (of which 1 Ti is now 2.36 Å away), and lies 0.8 Å off the site, and 2 F atoms have moved 1.6 Å towards the defect's site.", "At a charge of −1 the defect can capture a hole from the valence-band top, which frees 3.42 eV. The energy that the atoms then give to phonons is too sensitive to the small forces that were left on the initial structure, so it isn't given, and nor is what follows from it. Any error in HSE06's gap passes into these energies. The hole is taken from its band's edge, though by this method it first traps itself in this crystal, by 1.45 eV, which would lower the zero-phonon line by as much.", "F₂ and O₂ are taken as no richer than at 1000 K and 1 bar, and all else is at 0 K. With the Fermi level near enough to the valence-band top, or less than 1.15 eV below the conduction-band bottom, its energy may be below zero, and if so it would form until it had pushed the Fermi level back.", "The size correction reaches 1.6 eV, so the energy at a charge of +3 is less sure. The level (+3/+2) lies inside r²SCAN's own valence band, and would leave the gap if it moved with that edge to HSE06's. By this method, the last hole at a charge of +3 and +2 is bound hardly more deeply, if at all, than one that traps itself in the perfect crystal, which gains 1.45 eV with its self-interaction avoided. So it may belong or pass to the host, and those charges may not be stable. Only the nearest neighbours are listed, so longer bonds may be left out. HSE06 often makes so wide a gap too narrow, by a few tenths of an eV or, in the widest, by over 2 eV, so levels may lie further from one edge or both than is given, and one just inside the true gap may be missed. The edges' error also passes into the formation energies of charged states, and of those with a shallow or localised carrier.", "At one or more charges, the potentials at the distant atoms, on which the correction for the supercell's size is aligned, disagree among themselves. So that correction is unusually uncertain there, and the values that it's likeliest to spoil aren't given.", "With two or more holes, this defect may have a lower structure than the search found, since the atoms around it can then bond or move in more ways than were tried. So the values that this is likeliest to change aren't given, and the others are for the structures that were found."]}, "run_times": {"this_property": ["Our DFT code, r²SCAN single point, 7 runs: from 6 s (8 atoms, 100 k-points) to 37 s (64 atoms, 1 k-point, spin-polarised) on 4 vCPUs, summing to 2.5 min.", "Our DFT code, HSE06 single point with band energies (8 atoms, 54 k-points, bands at 1 k-point): 15 s on 16 vCPUs (AMD EPYC).", "Our DFT code, r²SCAN single point with band energies (8 atoms, 160 k-points, bands at 4 k-points): 6 s on 4 vCPUs (AMD EPYC).", "Our DFT code, r²SCAN DFPT Γ-point phonons, permittivity and Born charges with their ground state (8 atoms, 100 k-points, further k-points of its own for the field's response): 16 s on 16 vCPUs (AMD EPYC).", "pydefect, finite-size charge corrections, 20 runs: 2 to 3 s each on 4 vCPUs (AMD EPYC), summing to 47 s.", "Its runs, timed or not, include those on the perfect crystal, and any on an element, but not those behind its hull of competing phases."]}}